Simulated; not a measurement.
{"formula": "Fe2Ni5Pt2", "space_group": "C2/m", "property": "relaxed structure and formation energy", "method": {"name": "r²SCAN", "program": "dft", "known_error": "On magnetic metals in our tests, it missed measured formation enthalpies by 0.08 eV per atom and volumes by 2% on average. Its competing phases and elements may have used any of our builds. Put on one zero, their energies agreed within 0.13 meV per atom in nine of ten, but about one magnetic run in fifty ended in another state."}, "notes": ["A learned potential took the relaxation's first steps, and DFT finished it. No distortion of lower symmetry was looked for, except any that an order of spins or orbitals brings, so the crystal may be unstable against one.", "The values with spin–orbit coupling rest on a further run, with no atom moved and the spins started along c. All the others leave it out.", "The hull is built from a list of measured and predicted phases of these elements, in the same method. Most of those were relaxed by a learned potential and then loosely by DFT, which in a few left the potential's cell as it was.", "In our tests the cohesive energies of 22 transition metals missed by 0.4 eV per atom on average, and a compound carries its elements' errors in proportion.", "The states at the Fermi level are averaged over about 0.1 eV.", "A label such as Ni1 counts that element's sites, in the structure's order.", "The formation energy is relative to ferromagnetic bcc Fe, ferromagnetic fcc Ni and fcc Pt.", "Our list of phases has no other structure of this formula, so none was compared.", "r²SCAN puts the magnetic metals Cr, Fe and Co too low in energy beside many of their compounds, so one that has been made can seem unstable, most of all where that element is among its competing phases. In our tests, the formation energies of CoSb, Co₂P, Zr₂Co, HfCo₂, FeGe, FeSi and Cr₃Si lay about 0.1 to 0.2 eV per atom above measured ones, but those of Pt's alloys with Cr or Fe (CrPt₃, FePt, FePt₃ and Fe₃Pt) lay about as far below.", "r²SCAN can give a metal moments that are too large, or that the real one lacks, and can choose the wrong order."], "structure": {"cell": {"a": 13.193, "b": 2.618, "c": 6.916, "beta": 113.86}, "sites": [["Fe", "4i", 0.4867, 0, 0.6724], ["Ni", "2a", 0, 0, 0], ["Ni", "4i", 0.1427, 0, 0.6643], ["Ni", "4i", 0.3354, 0, 0.0157], ["Pt", "4i", 0.1822, 0, 0.3164]], "relaxed_in": "r²SCAN", "before_relaxation": {"source": "a calculated one from the Alexandria database", "space_group": "C2/m", "cell": {"a": 13.336, "b": 2.632, "c": 6.948, "beta": 113.9}, "sites": [["Fe", "4i", 0.4862, 0, 0.671], ["Ni", "2a", 0, 0, 0], ["Ni", "4i", 0.1409, 0, 0.6596], ["Ni", "4i", 0.3355, 0, 0.0179], ["Pt", "4i", 0.1825, 0, 0.3165]]}}, "values": {"formation_energy_eV_per_atom": -0.088, "energy_above_hull_meV_per_atom": 128, "cohesive_energy_eV_per_atom": 4.97, "band_gap_eV": 0.0, "states_at_fermi_level_per_eV_per_atom": 0.75, "unenhanced_sommerfeld_coefficient_mJ_per_K2_per_mol_of_atoms": 1.77, "density_g_per_cm3": 12.09, "volume_Å3_per_atom": 12.13, "magnetic_order": "ferromagnetic", "kind_of_order_is_decided_in_this_method": true, "net_moment_μB_per_formula_unit": 10.56, "formation_energy_with_spin_orbit_eV_per_atom": -0.084, "band_gap_with_spin_orbit_eV": 0.0, "states_at_fermi_level_with_spin_orbit_per_eV_per_atom": 0.76, "dimensions_of_bonding": 3, "is_polar": false, "nearest_neighbours_Å": {"Fe–Ni": 2.46, "Ni–Pt": 2.51}, "neighbours": {"Fe": "7 Ni (3 at 2.46, 2 at 2.56 and 2 at 2.61 Å), 3 Fe (1 at 2.55 and 2 at 2.62 Å) and 2 Pt at 2.61 Å [anticuboctahedron]", "Ni1": "2 Pt at 2.51 Å, 4 Fe at 2.56 Å and 6 Ni (4 at 2.58 and 2 at 2.62 Å) [cuboctahedron]", "Ni2": "4 Fe (2 at 2.46 and 2 at 2.61 Å), 5 Ni (2 at 2.48, 2 at 2.62 and 1 at 2.71 Å) and 3 Pt (2 at 2.61 and 1 at 2.66 Å) [anticuboctahedron]", "Ni3": "1 Fe at 2.46 Å, 9 Ni at 2.48 to 2.71 Å and 2 Pt at 2.57 Å [cuboctahedron]", "Pt": "6 Ni at 2.51 to 2.66 Å, 2 Fe at 2.61 Å and 4 Pt (2 at 2.62 and 2 at 2.77 Å) [anticuboctahedron]"}, "lowest_mixture_of_other_formulas": [{"formula": "FeNi2Pt", "space_group": "P4/mmm", "share_of_atoms": 0.889, "formation_energy_eV_per_atom": -0.242, "structure_is_from": "Alexandria"}, {"formula": "Ni", "share_of_atoms": 0.111}], "energy_above_that_mixture_meV_per_atom": 128}, "run_times": {"relaxation_and_ground_state": ["The learned potential PET-OMat, first guess at the structure, which DFT may not use (9 atoms): 9 s on 4 vCPUs (Intel Xeon).", "r²SCAN single point, 2 runs (9 atoms): 18 s (320 k-points, light settings) and 24 s (90 k-points, spin-polarised) on 4 vCPUs (Intel Xeon).", "r²SCAN single point, 16 runs (spin-polarised): from 5 s (9 atoms, 320 k-points, light settings) to 43 s (9 atoms, 875 k-points) on 16 vCPUs, summing to 5.5 min.", "r²SCAN relaxation, 4 runs (spin-polarised): from 18 s (9 atoms, 405 k-points, 5 steps) to 1.8 min (18 atoms, 175 k-points, 8 steps) on 16 vCPUs, summing to 4.3 min.", "r²SCAN single point, 3 runs (18 atoms, spin-polarised, light settings): from 44 s (192 k-points) to 1.9 min (160 k-points) on 16 vCPUs, summing to 4.5 min.", "r²SCAN single point with band energies, 2 runs (9 atoms, 875 k-points, bands at 297 k-points, spin-polarised): 21 to 23 s each on 16 vCPUs (AMD EPYC).", "r²SCAN single point with density of states (9 atoms, 225 k-points, 1,800-point k-mesh for the density of states, spin-polarised): 25 s on 16 vCPUs (Intel Xeon).", "r²SCAN+SOC single point with density of states (9 atoms, 225 k-points, 1,800-point k-mesh for the density of states): 52 s on 16 vCPUs (AMD EPYC).", "Together these used 4.4 vCPU-hours."]}}